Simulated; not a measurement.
{"formula": "Sc4RuIr2", "space_group": "R-3m", "property": "relaxed structure and formation energy", "method": {"name": "r²SCAN", "program": "dft", "known_error": "On alloys and other crystals with few anions or none in our tests, it missed measured formation enthalpies by 0.05 eV per atom and volumes by 1.5% on average. Its competing phases and elements may have used any of our builds. Put on one zero, their energies agreed within 0.13 meV per atom in nine of ten, but about one magnetic run in fifty ended in another state."}, "notes": ["A learned potential took the relaxation's first steps, and DFT finished it. No distortion of lower symmetry was looked for, except any that an order of spins or orbitals brings, so the crystal may be unstable against one.", "The values with spin–orbit coupling rest on a further run, with no atom moved. All the others leave it out.", "The hull is built from a list of measured and predicted phases of these elements, in the same method. Most of those were relaxed by a learned potential and then loosely by DFT, which in a few left the potential's cell as it was.", "In our tests the cohesive energies of 22 transition metals missed by 0.4 eV per atom on average, and a compound carries its elements' errors in proportion.", "The states at the Fermi level are averaged over about 0.1 eV.", "A label such as Sc1 counts that element's sites, in the structure's order.", "The formation energy is relative to hcp Sc (ferromagnetic in r²SCAN, unlike the real metal; the moments lower that metal by about 40 meV per Sc atom), hcp Ru and fcc Ir.", "Our list of phases has no other structure of this formula, so none was compared."], "structure": {"cell": {"a": 4.527, "c": 21.929}, "sites": [["Sc", "6c", 0, 0, 0.1259], ["Sc", "6c", 0, 0, 0.3768], ["Ru", "3a", 0, 0, 0], ["Ir", "6c", 0, 0, 0.251]], "relaxed_in": "r²SCAN", "before_relaxation": {"source": "a calculated one from the Alexandria database", "space_group": "R-3m", "cell": {"a": 4.548, "c": 22.03}, "sites": [["Sc", "6c", 0, 0, 0.1261], ["Sc", "6c", 0, 0, 0.3769], ["Ru", "3a", 0, 0, 0], ["Ir", "6c", 0, 0, 0.2509]]}}, "values": {"formation_energy_eV_per_atom": -0.844, "energy_above_hull_meV_per_atom": 40, "cohesive_energy_eV_per_atom": 6.08, "band_gap_eV": 0.0, "states_at_fermi_level_per_eV_per_atom": 0.49, "unenhanced_sommerfeld_coefficient_mJ_per_K2_per_mol_of_atoms": 1.15, "density_g_per_cm3": 8.52, "volume_Å3_per_atom": 18.53, "magnetic_order": "none", "formation_energy_with_spin_orbit_eV_per_atom": -0.834, "band_gap_with_spin_orbit_eV": 0.0, "states_at_fermi_level_with_spin_orbit_per_eV_per_atom": 0.51, "dimensions_of_bonding": 3, "is_polar": false, "nearest_neighbours_Å": {"Sc–Ir": 2.74, "Sc–Ru": 2.76}, "neighbours": {"Sc1": "4 Ir (1 at 2.74 and 3 at 2.78 Å), 1 Ru at 2.76 Å and 6 Sc (3 at 3.17 and 3 at 3.18 Å)", "Sc2": "4 Ir (3 at 2.75 and 1 at 2.76 Å), 3 Ru at 2.78 Å and 6 Sc (3 at 3.18 and 3 at 3.24 Å)", "Ru": "8 Sc (2 at 2.76 and 6 at 2.78 Å) and 6 Ir at 3.18 Å", "Ir": "8 Sc at 2.74 to 2.78 Å and 3 Ru at 3.18 Å"}, "lowest_mixture_of_other_formulas": [{"formula": "Sc3RuIr2", "space_group": "P-3m1", "share_of_atoms": 0.643, "formation_energy_eV_per_atom": -0.985, "structure_is_from": "Alexandria"}, {"formula": "Sc11Ir4", "space_group": "Fm-3m", "share_of_atoms": 0.268, "formation_energy_eV_per_atom": -0.746, "structure_is_from": "the Materials Project"}, {"formula": "Sc3Ru2", "space_group": "I4/mmm", "share_of_atoms": 0.089, "formation_energy_eV_per_atom": -0.564, "structure_is_by_analogy": true}], "energy_above_that_mixture_meV_per_atom": 40}, "notes_on_the_results": {"notes": ["No lower state came from starting with parallel spins."]}, "run_times": {"relaxation_and_ground_state": ["The learned potential PET-MAD, first guess at the structure, which DFT may not use (7 atoms): 17 s on 4 vCPUs (AMD EPYC).", "r²SCAN single point, 5 runs (7 atoms): from 7 s (256 k-points, light settings) to 20 s (864 k-points) on 4 vCPUs (AMD EPYC), summing to 62 s.", "r²SCAN relaxation (7 atoms, 256 k-points, 4 steps): 15 s on 4 vCPUs (AMD EPYC).", "r²SCAN single point with band energies (7 atoms, 392 k-points, bands at 180 k-points): 21 s on 4 vCPUs (AMD EPYC).", "r²SCAN single point with density of states (7 atoms, 196 k-points, 1,568-point k-mesh for the density of states): 14 s on 4 vCPUs (AMD EPYC).", "r²SCAN+SOC single point with density of states (7 atoms, 196 k-points, 1,568-point k-mesh for the density of states): 21 s on 16 vCPUs (AMD EPYC).", "Together these used 14 vCPU-minutes."]}}